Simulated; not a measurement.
{"formula": "Sr2MnSnO6", "space_group": "Fm-3m", "property": "electric field gradients and quadrupole couplings", "method": {"name": "r²SCAN+U (U = 1.7 eV on Mn)", "program": "dft", "known_error": "In our tests on 74 crystals, none a known magnet or with a U, 83 quadrupole couplings lay typically 10% from the measured ones, but small ones can be far off, and in four salts with nearly degenerate d orbitals Fe's Mössbauer splittings were mostly 1.6 to 3 times too large."}, "notes": ["The gradients are for atoms at rest. Vzz is the tensor's principal value of largest size. A coupling is the size of eQVzz/h, for the isotope's tabulated quadrupole moment Q (Stone, IAEA, INDC(NDS)-0833, 2021).", "Spin–orbit coupling is left out, which can move the gradients at and beside Sn. In our tests it moved some heavy elements' by next to nothing, and Bi's in Bi₂Se₃ by over half.", "The gradients are those of the magnetic state, whose order, uneven filling of the orbitals or slight distortion can give a site a gradient or an asymmetry that the structure's symmetry forbids. Where it makes a site's atoms differ, the largest is given. An NQR line leaves out the hyperfine field of that order, which would split it.", "The remaining notes are on the crystal's structure and ground state.", "In our tests on oxides, the gap in r²SCAN with a U missed measured ones by 0.5 eV on average, and was about as often too wide as too narrow.", "r²SCAN+U can choose the wrong magnetic order, or give one to a crystal that really has none."], "structure": {"cell": {"a": 7.855}, "sites": [["Sr", "8c", 0.25, 0.25, 0.25], ["Mn", "4a", 0, 0, 0], ["Sn", "4b", 0.5, 0.5, 0.5], ["O", "24e", 0.2416, 0, 0]], "relaxed_in": "r²SCAN+U (U = 1.7 eV on Mn)", "starting_structure": "a calculated one from the Materials Project"}, "values": {"sites": {"Sr": {"Vzz_1e21_V_per_m2": 0.0}, "Mn": {"Vzz_1e21_V_per_m2": -0.017, "asymmetry": 0.0, "isotope": "55Mn", "quadrupole_coupling_size_MHz": 0.14, "highest_NQR_line_MHz": 0.042}, "Sn": {"Vzz_1e21_V_per_m2": 0.022, "asymmetry": 0.0}, "O": {"Vzz_1e21_V_per_m2": 11.1, "asymmetry": 0.0, "Vzz_axis": "along ⟨100⟩ (along its bonds to Mn and Sn)", "isotope": "17O", "quadrupole_coupling_size_MHz": 6.85, "highest_NQR_line_MHz": 2.05}}}, "ground_state": {"method": "r²SCAN+U", "program": "dft", "energy_above_hull_meV_per_atom": 41, "magnetic_order": "antiferromagnetic"}, "notes_on_the_results": {"notes": ["Among the atoms of O, Vzz lies along 3 different directions.", "By Löwdin's projections, O's p orbital along the axis of Vzz holds 1.50 electrons, and the two across it 1.77 each on average. These counts move charge from anions to cations, so they compare only between sites with like neighbours, and to about 0.03 electron. In our tests such counts followed large changes of a gradient, but not always those of about 10%."]}, "run_times": {"this_property": ["r²SCAN+U single point with electric field gradients (20 atoms, 216 k-points, spin-polarised): 18 s on 16 vCPUs (AMD EPYC).", "r²SCAN+U single point (20 atoms, 216 k-points, spin-polarised): 23 s on 16 vCPUs (AMD EPYC).", "Together these used 11 vCPU-minutes."]}}